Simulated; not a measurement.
{"formula": "Ni3PtSi4", "space_group": "P2_1/m", "property": "dilute substitutional solute", "of": {"solute": "Y"}, "method": {"name": "r²SCAN supercell, relaxed in a fixed cell and corrected for its strain", "program": "dft", "known_error": "In pure non-magnetic metals, plain r²SCAN missed 22 measured heats of solution by 0.13 eV on average and up to 0.5, 32 changes of volume by 0.6 Å³ and up to 3.8, with transition metals' the worst, and 18 bindings with a vacancy by 0.07 eV and up to 0.2, and all three heats at saturation were 0.3 to 0.7 eV too high; no compound was checked."}, "notes": ["One atom of Y took the place of one of Si or Pt or Ni in a supercell of 96 atoms that repeats every 10.4 Å, and the atoms were relaxed in the fixed cell. Each of eight unlike sites was calculated.", "No site between the atoms was calculated. Each relaxation kept its starting symmetry, so a lower form with less would have been missed. Zero-point motion and the entropy of vibrations are left out.", "An element's sites are numbered in the order in which the structure lists them.", "The values leave out spin–orbit coupling."], "structure": {"cell": {"a": 5.217, "b": 3.423, "c": 11.401, "beta": 90.28}, "sites": [["Ni", "2e", 0.0028, 0.25, 0.3506], ["Ni", "2e", 0.5063, 0.25, 0.9011], ["Ni", "2e", 0.5065, 0.25, 0.4096], ["Pt", "2e", 0.0048, 0.25, 0.8423], ["Si", "2e", 0.1781, 0.25, 0.5401], ["Si", "2e", 0.2009, 0.25, 0.0415], ["Si", "2e", 0.6632, 0.25, 0.219], ["Si", "2e", 0.676, 0.25, 0.6957]], "relaxed_in": "r²SCAN", "starting_structure": "an ordered model of a disordered alloy, made by putting other elements into a structure from the Materials Project or the Crystallography Open Database and relaxing it with the learned potential PET-OMat"}, "values": {"replaces": "Si", "site": ["Si", "2e", 0.676, 0.25, 0.6957], "heat_of_solution_from_its_element_eV": 0.17, "chemical_potential_of_the_replaced_atom_for_that_heat_from_its_element_eV": -0.31, "heat_of_solution_at_saturation_eV": 3.2, "change_of_volume_Å3_per_solute_atom": 12.8}, "ground_state": {"method": "r²SCAN", "program": "dft", "energy_above_hull_meV_per_atom": 6, "magnetic_order": "none"}, "notes_on_the_results": {"notes": ["Its heat of solution on Si4 is 0.17 eV, counted from hcp Y (space group P6_3/mmc, ferromagnetic in r²SCAN, unlike the real metal; the moments lower it by about 40 meV per atom). That is for the growth of the host that favours the solute most, with a chemical potential, counted from the element at 0 K, of −0.31 eV for Si, in equilibrium with solid NiPtSi₂ (structure by analogy) and solid Ni₂Si from the Materials Project. It would be 0.23 eV on Si3, 0.25 eV on Si1, 0.66 eV on Si2, 1.81 eV on Pt, 2.13 eV on Ni2, 2.24 eV on Ni1 and 2.35 eV on Ni3, in the growth that favours each. So those differences aren't site preferences. In a growth in which the host is poorest in Si, the Y prefers the site of Si4 to that of Pt by 1.85 eV. In a growth in which the host is poorest in Pt, the Y prefers the site of Si4 to that of Pt by 1.43 eV. In a growth in which the host is poorest in Ni, the Y prefers the site of Si4 to that of Pt by 1.43 eV. At saturation the heat on Si4 is 3.20 eV, with chemical potentials, counted from the elements at 0 K, of −3.02 eV for Y and −0.31 eV for Si, in equilibrium with solid NiSi from the Materials Project, solid YPt₂Si₂ from the Materials Project and solid Ni₂Si from the Materials Project. The higher that is, the less dissolves.", "Relaxing moves the nearest atoms: 5 Ni by 0.02 to 0.39 Å outwards; 1 Pt by 0.12 Å outwards; 2 Si by 0.10 Å outwards on average. By the cell's stress and the host's bulk modulus, each atom of Y would swell the crystal by 12.8 Å³, or 100% of a mean atom's volume. For the fixed cell's strain, 0.05 eV has been taken off its energy there. For so large a misfit, larger cells changed the heats by up to 0.2 eV in our tests. No moment was put on the solute."]}, "run_times": {"this_property": ["Choice of a supercell: 2 s on 16 vCPUs (Intel Xeon).", "r²SCAN single point, 19 runs: from 23 s (16 atoms, 720 k-points) to 7.3 min (96 atoms, 120 k-points) on 16 vCPUs (AMD EPYC), summing to 84 min.", "r²SCAN relaxation in a fixed cell, 16 runs (96 atoms, 3×3×3 k-mesh): from 2.5 min (5 steps) to 6.7 min (11 steps) on 16 vCPUs (AMD EPYC), summing to 57 min.", "Together these used 37 vCPU-hours.", "Its runs, timed or not, include those on the perfect crystal, but not any shared ones behind its elements' energies and its competing phases."]}}